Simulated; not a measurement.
{"series": "recombinative desorption, as the site changes (reaction: H* + H* → H₂(g); crystal: Si; face: (001)-2×1; cover of the other sites: none; site's atoms: Si and Ge)", "what_changes": "the site", "about": "These values are gathered from the members' own records, and the series may have further members that aren't given here. A pair of members is compared in the methods that have both. The methods disagree on it if two put it in opposite orders, each by more than any stated margin, and it's otherwise too close to tell if one is within that margin. Signs are counted likewise. A percentage is null where the mean size is within the margin. Agreement between methods doesn't show that they're right.", "quantities": [{"quantity": "the barrier from the lowest earlier minimum on the surface to the saddle, in eV", "methods_and_checks": ["Plane-wave PAW DFT on slabs in the DFT code, with no zero-point terms. A learned potential proposed the structures, r²SCAN+rVV10 converged them, and any other method is a single point on those. This sort of step missed our check against measurements. Against 6 measured barriers to the desorption of H₂ from Si, Ge and diamond, and of HCl and HBr from Ge, with zero-point terms added and the lowest of our mechanisms for each, r²SCAN+rVV10 was off by 0.33 eV on average (15% of their mean size), and too high in 4. On the same structures the error was 0.34 eV (15%) in HSE06-D3(BJ), 0.43 eV (19%) in rev-vdW-DF2, 0.49 eV (21%) in RPBE. Of 8 differences over 0.3 eV between those cases, r²SCAN+rVV10 had the right sign in 8, and was off by 0.63 eV (39%) on average. Most of the references rest on desorption peaks with an assumed prefactor, and are uncertain by about 15%. The largest misses, on diamond, are each for one mechanism. RPBE has no dispersion term, so can put a state that dispersion binds, as it does a large adsorbed molecule, far too high. The methods' agreement is therefore also counted without it."], "members": [{"member": "at facing atoms of two dimer rows (Si–H and Ge–H)", "note": "Its own record lists a doubt. In one of its states a bare dimer is flat, and the methods disagree on what that costs.", "r²SCAN+rVV10": 2.26, "HSE06-D3(BJ)": 2.28, "rev-vdW-DF2": 1.95, "RPBE": 2.03}, {"member": "at neighbouring atoms of two dimers in one row (Si–H and Ge–H)", "r²SCAN+rVV10": 1.91, "HSE06-D3(BJ)": 1.92, "rev-vdW-DF2": 1.64, "RPBE": 1.69}, {"member": "at the two atoms of one dimer (Si–H and Ge–H)", "note": "Its own record lists a doubt.", "r²SCAN+rVV10": 2.04, "HSE06-D3(BJ)": 2.03, "rev-vdW-DF2": 1.83, "RPBE": 1.83}], "agreement": {"margin": 0.03, "all methods but RPBE": {"on_each_member's_sign": {"agree": 3, "disagree": 0}, "on_each_pair's_order": {"agree": 3, "disagree": 0}}, "all methods": {"on_each_member's_sign": {"agree": 3, "disagree": 0}, "on_each_pair's_order": {"agree": 3, "disagree": 0}}, "HSE06-D3(BJ) against r²SCAN+rVV10": {"on_each_member's_sign": {"agree": 3, "disagree": 0}, "on_each_pair's_order": {"agree": 3, "disagree": 0}, "mean_difference": 0.00667, "mean_absolute_difference_as_percent_of_the_mean_size": 0.6, "mean_absolute_difference_in_changes_between_members_as_percent_of_their_mean_size": 8.6}, "rev-vdW-DF2 against r²SCAN+rVV10": {"on_each_member's_sign": {"agree": 3, "disagree": 0}, "on_each_pair's_order": {"agree": 3, "disagree": 0}, "mean_difference": -0.263, "mean_absolute_difference_as_percent_of_the_mean_size": 12.7, "mean_absolute_difference_in_changes_between_members_as_percent_of_their_mean_size": 28.6}, "RPBE against r²SCAN+rVV10": {"on_each_member's_sign": {"agree": 3, "disagree": 0}, "on_each_pair's_order": {"agree": 3, "disagree": 0}, "mean_difference": -0.22, "mean_absolute_difference_as_percent_of_the_mean_size": 10.6, "mean_absolute_difference_in_changes_between_members_as_percent_of_their_mean_size": 5.7}}}, {"quantity": "the largest rise on the whole way from the reactants to the products, any desorption included, in eV", "methods_and_checks": ["Plane-wave PAW DFT on slabs in the DFT code, with no zero-point terms. A learned potential proposed the structures, r²SCAN+rVV10 converged them, and any other method is a single point on those. This sort of step missed our check against measurements. Against 6 measured barriers to the desorption of H₂ from Si, Ge and diamond, and of HCl and HBr from Ge, with zero-point terms added and the lowest of our mechanisms for each, r²SCAN+rVV10 was off by 0.33 eV on average (15% of their mean size), and too high in 4. On the same structures the error was 0.34 eV (15%) in HSE06-D3(BJ), 0.43 eV (19%) in rev-vdW-DF2, 0.49 eV (21%) in RPBE. Of 8 differences over 0.3 eV between those cases, r²SCAN+rVV10 had the right sign in 8, and was off by 0.63 eV (39%) on average. Most of the references rest on desorption peaks with an assumed prefactor, and are uncertain by about 15%. The largest misses, on diamond, are each for one mechanism. RPBE has no dispersion term, so can put a state that dispersion binds, as it does a large adsorbed molecule, far too high. The methods' agreement is therefore also counted without it."], "members": [{"member": "at facing atoms of two dimer rows (Si–H and Ge–H)", "note": "Its own record lists a doubt. In one of its states a bare dimer is flat, and the methods disagree on what that costs.", "r²SCAN+rVV10": 2.26, "HSE06-D3(BJ)": 2.28, "rev-vdW-DF2": 1.95, "RPBE": 2.03}, {"member": "at neighbouring atoms of two dimers in one row (Si–H and Ge–H)", "r²SCAN+rVV10": 1.91, "HSE06-D3(BJ)": 1.92, "rev-vdW-DF2": 1.64, "RPBE": 1.69}, {"member": "at the two atoms of one dimer (Si–H and Ge–H)", "note": "Its own record lists a doubt.", "r²SCAN+rVV10": 2.04, "HSE06-D3(BJ)": 2.03, "rev-vdW-DF2": 1.83, "RPBE": 1.83}], "agreement": {"margin": 0.03, "all methods but RPBE": {"on_each_member's_sign": {"agree": 3, "disagree": 0}, "on_each_pair's_order": {"agree": 3, "disagree": 0}}, "all methods": {"on_each_member's_sign": {"agree": 3, "disagree": 0}, "on_each_pair's_order": {"agree": 3, "disagree": 0}}, "HSE06-D3(BJ) against r²SCAN+rVV10": {"on_each_member's_sign": {"agree": 3, "disagree": 0}, "on_each_pair's_order": {"agree": 3, "disagree": 0}, "mean_difference": 0.00667, "mean_absolute_difference_as_percent_of_the_mean_size": 0.6, "mean_absolute_difference_in_changes_between_members_as_percent_of_their_mean_size": 8.6}, "rev-vdW-DF2 against r²SCAN+rVV10": {"on_each_member's_sign": {"agree": 3, "disagree": 0}, "on_each_pair's_order": {"agree": 3, "disagree": 0}, "mean_difference": -0.263, "mean_absolute_difference_as_percent_of_the_mean_size": 12.7, "mean_absolute_difference_in_changes_between_members_as_percent_of_their_mean_size": 28.6}, "RPBE against r²SCAN+rVV10": {"on_each_member's_sign": {"agree": 3, "disagree": 0}, "on_each_pair's_order": {"agree": 3, "disagree": 0}, "mean_difference": -0.22, "mean_absolute_difference_as_percent_of_the_mean_size": 10.6, "mean_absolute_difference_in_changes_between_members_as_percent_of_their_mean_size": 5.7}}}, {"quantity": "the reaction energy, in eV", "methods_and_checks": ["Plane-wave PAW DFT on slabs in the DFT code, with no zero-point terms. A learned potential proposed the structures, r²SCAN+rVV10 converged them, and any other method is a single point on those. This sort of step missed our check against measurements. Against 6 measured barriers to the desorption of H₂ from Si, Ge and diamond, and of HCl and HBr from Ge, with zero-point terms added and the lowest of our mechanisms for each, r²SCAN+rVV10 was off by 0.33 eV on average (15% of their mean size), and too high in 4. On the same structures the error was 0.34 eV (15%) in HSE06-D3(BJ), 0.43 eV (19%) in rev-vdW-DF2, 0.49 eV (21%) in RPBE. Of 8 differences over 0.3 eV between those cases, r²SCAN+rVV10 had the right sign in 8, and was off by 0.63 eV (39%) on average. Most of the references rest on desorption peaks with an assumed prefactor, and are uncertain by about 15%. The largest misses, on diamond, are each for one mechanism. RPBE has no dispersion term, so can put a state that dispersion binds, as it does a large adsorbed molecule, far too high. The methods' agreement is therefore also counted without it."], "members": [{"member": "at facing atoms of two dimer rows (Si–H and Ge–H)", "note": "Its own record lists a doubt. In one of its states a bare dimer is flat, and the methods disagree on what that costs.", "r²SCAN+rVV10": 1.48, "HSE06-D3(BJ)": 1.37, "rev-vdW-DF2": 0.94, "RPBE": 0.79}, {"member": "at neighbouring atoms of two dimers in one row (Si–H and Ge–H)", "r²SCAN+rVV10": 1.52, "HSE06-D3(BJ)": 1.43, "rev-vdW-DF2": 1.0, "RPBE": 0.86}, {"member": "at the two atoms of one dimer (Si–H and Ge–H)", "note": "Its own record lists a doubt.", "r²SCAN+rVV10": 1.66, "HSE06-D3(BJ)": 1.62, "rev-vdW-DF2": 1.33, "RPBE": 1.17}], "agreement": {"margin": 0.03, "all methods but RPBE": {"on_each_member's_sign": {"agree": 3, "disagree": 0}, "on_each_pair's_order": {"agree": 3, "disagree": 0}}, "all methods": {"on_each_member's_sign": {"agree": 3, "disagree": 0}, "on_each_pair's_order": {"agree": 3, "disagree": 0}}, "HSE06-D3(BJ) against r²SCAN+rVV10": {"on_each_member's_sign": {"agree": 3, "disagree": 0}, "on_each_pair's_order": {"agree": 3, "disagree": 0}, "mean_difference": -0.08, "mean_absolute_difference_as_percent_of_the_mean_size": 5.2, "mean_absolute_difference_in_changes_between_members_as_percent_of_their_mean_size": 38.9}, "rev-vdW-DF2 against r²SCAN+rVV10": {"on_each_member's_sign": {"agree": 3, "disagree": 0}, "on_each_pair's_order": {"agree": 3, "disagree": 0}, "mean_difference": -0.463, "mean_absolute_difference_as_percent_of_the_mean_size": 29.8, "mean_absolute_difference_in_changes_between_members_as_percent_of_their_mean_size": 116.7}, "RPBE against r²SCAN+rVV10": {"on_each_member's_sign": {"agree": 3, "disagree": 0}, "on_each_pair's_order": {"agree": 3, "disagree": 0}, "mean_difference": -0.613, "mean_absolute_difference_as_percent_of_the_mean_size": 39.5, "mean_absolute_difference_in_changes_between_members_as_percent_of_their_mean_size": 111.1}}}]}